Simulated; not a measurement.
{"step": "SiI2N(C(CH3)(NCH(CH3)2))(CH(CH3)2)* → SiIN(C(CH3)(NCH(CH3)2))(CH(CH3)2)* + I*", "face": "CoSi₂(110)", "about": "Part of a network of reactions for the thermal atomic layer deposition of CoSi2 on itself. The slab was cut from the crystal at rev-vdW-DF2's lattice (a = 5.349 Å), and is 7.6 Å thick, with its lowest 60% of atoms held and Co and Si outermost. In rev-vdW-DF2 its surface energy is 16% above that of the lowest face that was tried, (111), at chemical potentials midway between those of the film's equilibria with its two neighbouring solids. In rev-vdW-DF2's tests of this slab with Cl, CO and an adatom, a finer k-mesh than the energies' moved an energy of adsorption by up to 0.03 eV (1.8%), a wider cell (where the site was the same) by 0.02 eV (1.3%), and more held layers by 0.03 eV (1.8%), where the percentages are of those energies' mean size.", "method": "Plane-wave PAW DFT in our DFT code. rev-vdW-DF2 made the structures and vibrations, from starts that learned potentials proposed, and r²SCAN+rVV10, optB88-vdW and RPBE are single points on those structures. optB88-vdW is close kin to rev-vdW-DF2, so their agreement shows little, and RPBE has no dispersion, so it binds large fragments too weakly. A star marks what is adsorbed. Each fragment is alone in its cell on a clean face, where a film that grows is crowded and rough. Energies are electronic, with no zero-point energy unless they say so. The slab is Co40Si80, with its lowest 72 atoms held, in a cell of 1.62 nm² by 27.5 Å, with a dipole correction. Its k-mesh is 2×2 shifted for structures and 2×2 shifted for energies, which are extrapolated from a Gaussian smearing of 0.2 eV. Each energy had a search for lower electronic states. rev-vdW-DF2's also tested for a magnet, and the other methods have spin only where it found one. Wavenumbers are with the slab held still, so by the reduced mass the stretch of a bond to one of its atoms is too low, by up to about half where that atom is much the lighter. Reactants and products are each at their lowest found, and apart, from runs that aren't among those timed here. Atoms count as bonded within 1.22 times the sum of their covalent radii plus 0.1 Å, and hollows of different stacking aren't told apart.", "search": "The learned potential PET-MAD began 18 scans and 40 guesses with the bonds half made, and refined the lowest, which it also tried at 24 other places. Another learned potential climbed from 32 copies of the lowest tops. DFT tried 4 of the lowest paths, and a lower one may exist. Moves between sites and conformers are taken to be faster than the step. One calculator jumped between all these structures, which is the likely cause of any warning on its trajectory's energy.", "known_errors": ["Against 15 barriers of small molecules on Ru, Rh, Ir and NiAl, derived from measurements (three are those of functionals that match molecular beams, one of them RPBE), the mean absolute error was 0.41 eV (46% of the mean size) in rev-vdW-DF2, 0.50 (55%) in r²SCAN+rVV10, 0.35 (39%) in optB88-vdW and 0.16 (18%) in RPBE. On average rev-vdW-DF2 put the 7 from the gas 0.56 eV (77%) too low, the 5 splittings on the surface 0.29 eV (31%) too low and the 3 recombinations 0.28 eV (22%) too high. In rev-vdW-DF2, 29 differences between them of over 0.2 eV (0.87 on average) were 58% off, and 86% had the right sign. So rev-vdW-DF2 missed our pass mark (0.2 eV and 25%, with differences under 50% off and 85% right in sign). RPBE met it. Trends between faces are barely tested. No measured case had a halogen, a precursor or a large ligand, or was on Mo or a silicide.", "A random 162 steps were searched again on PET-MAD alone, about three times as hard and from another seed. In rev-vdW-DF2 its top was over 0.1 eV lower (about 14% of a typical barrier) in 24, and that much higher in 11. Only 10 of the lower ones were converged saddles that lead to the products, and those were at most 0.5 eV lower.", "As a test of the program alone, VASP made r²SCAN+rVV10 single points on the same structures for 1099 steps of smaller fragments without spin. Its barriers differed from our DFT code's by a mean 0.004 eV (0.6% of their mean size), and by at most 0.03."], "outcome": "The top is a saddle that was converged on DFT's forces, with a negative curvature along its mode. DFT relaxations from its two sides gave the structures before and after it. Those could stop at 0.05 eV/Å, so either may be a shelf and no true minimum.", "top_above_the_reactants_eV": {"rev-vdW-DF2": 0.19, "r²SCAN+rVV10": 0.14, "optB88-vdW": 0.25, "RPBE": 0.44, "range": "0.30 eV, 118% of their mean size (0.11 eV without RPBE)"}, "reaction_energy_eV": {"rev-vdW-DF2": -0.25, "r²SCAN+rVV10": -0.44, "optB88-vdW": -0.18, "RPBE": -0.28, "range": "0.26 eV, 90% of their mean size (0.26 eV without RPBE)", "signs": "agree"}, "rates": {"about": "By transition-state theory, at kT/h over the highest in free energy of the top and the two sides, with no tunnelling, diffusion or count of equivalent paths. Where two fragments meet, a constant is per site, and is to be multiplied by both coverages. The adsorbate's atoms vibrate harmonically on a rigid slab, with imaginary modes and those under 50 cm⁻¹ raised to that, which understates the entropy of what is loosely bound.", "°C": [200, 300, 400], "forward": {"rev-vdW-DF2_zero_point_change_to_the_top_eV": -0.04, "rev-vdW-DF2_prefactor_over_the_top_at_300_°C_per_s": "3.5e+12", "log10_rate_constant_per_s": {"rev-vdW-DF2": [11.0, 11.3, 11.5], "r²SCAN+rVV10": [11.5, 11.7, 11.9], "optB88-vdW": [10.3, 10.7, 11.0], "RPBE": [8.3, 9.1, 9.6], "range": [3.2, 2.6, 2.3], "range_without_RPBE": [1.2, 1.0, 0.9]}}, "backward": {"rev-vdW-DF2_zero_point_change_to_the_top_eV": -0.04, "rev-vdW-DF2_prefactor_over_the_top_at_300_°C_per_s": "1.4e+12", "log10_rate_constant_per_s": {"rev-vdW-DF2": [7.9, 8.7, 9.2], "r²SCAN+rVV10": [6.3, 7.4, 8.1], "optB88-vdW": [7.9, 8.7, 9.2], "RPBE": [4.8, 6.1, 7.1], "range": [3.1, 2.6, 2.1], "range_without_RPBE": [1.6, 1.3, 1.1]}}}, "in_rev-vdW-DF2": {"apart": {"SiI2N(C(CH3)(NCH(CH3)2))(CH(CH3)2)*": "N to 1 Si; Si to 1 Co and 1 Si; I to 1 Co", "SiIN(C(CH3)(NCH(CH3)2))(CH(CH3)2)*": "N to 1 Si; Si to 1 Co and 2 Si", "I*": "I to 1 Co and 1 Si"}, "along_the_path": {"before": {"eV_against_the_top_on_the_structures_mesh": -0.12, "parting_Si28–I29_Å": 2.88, "bonded": "N to 2 Si; Si to 1 Co and 1 Si; I to 1 Co"}, "top": {"eV_against_the_top_on_the_structures_mesh": 0.0, "parting_Si28–I29_Å": 3.5, "bonded": "N to 2 Si; Si to 1 Co; I to 1 Co and 1 Si"}, "after": {"eV_against_the_top_on_the_structures_mesh": 0.0, "parting_Si28–I29_Å": 3.68, "bonded": "N to 2 Si; Si to 1 Co and 1 Si; I to 1 Co and 1 Si"}}, "at_the_top": {"bonds_to_the_slab_Å": {"N6–Si(s)": [2.06, 2.1], "Si28–Co(s)": [2.09], "I29–Co(s)": [2.62], "I29–Si(s)": [2.91]}, "own_bonds_Å": {"C1–C5": 1.5, "C5–N6": 1.42, "N6–C7": 1.54, "C7–C9": 1.52, "C7–C13": 1.52, "C5–N17": 1.32, "N17–C18": 1.51, "C18–C20": 1.53, "C18–C24": 1.53, "N17–Si28": 1.86, "Si28–I30": 2.51}, "bader_charge_e": -0.47, "bader_charges_e": {"C1": -0.0, "C5": 0.91, "N6": -1.35, "C7": 0.25, "C9": 0.01, "C13": 0.01, "N17": -1.39, "C18": 0.28, "C20": 0.02, "C24": 0.03, "Si28": 1.26, "I29": -0.33, "I30": -0.44}, "work_function_eV": {"clean": 5.1, "with_it": 3.97}, "d_band_centre_of_the_bonded_atoms_when_clean_eV": -1.15, "largest_move_of_a_slab_atom_Å": 0.16, "wavenumbers_cm-1": "5 28 35 51 63 68 76 87 94 106 114 123 137 139 151 168 186 207 216 237 258 270 302 311 344 362 370 387 407 432 460 509 553 588 662 722 797 850 870 887 907 919 923 933 972 994 1080 1104 1114 1116 1139 1146 1192 1273 1291 1319 1336 1342 1345 1355 1363 1373 1394 1414 1415 1424 1427 1436 1440 1444 1447 1452 1490 2836 2892 2899 2910 2918 2948 2956 2979 2984 3006 3012 3012 3013 3021 3032 3037 3083", "structure_Å": "C1 0.00 0.00 2.91; H2 -0.81 -0.54 2.38; H3 -0.09 1.06 2.65; H4 -0.18 -0.12 3.99; C5 1.32 -0.57 2.49; N6 2.09 0.20 1.57; C7 2.90 1.28 2.31; H8 3.37 1.83 1.47; C9 4.01 0.67 3.15; H10 4.64 1.48 3.54; H11 4.65 0.00 2.56; H12 3.61 0.11 4.01; C13 2.07 2.28 3.10; H14 1.27 2.73 2.49; H15 1.64 1.86 4.02; H16 2.74 3.11 3.39; N17 1.75 -1.74 2.92; C18 1.10 -2.52 4.04; H19 1.71 -3.44 4.06; C20 -0.33 -2.98 3.75; H21 -1.08 -2.20 3.90; H22 -0.43 -3.37 2.73; H23 -0.56 -3.81 4.44; C24 1.29 -1.85 5.40; H25 2.34 -1.57 5.55; H26 1.00 -2.57 6.18; H27 0.66 -0.96 5.53; Si28 3.07 -2.74 2.08; I29 2.24 -6.12 2.41; I30 4.74 -3.02 3.94; Si(s) 1.02 0.96 -0.02; Si(s) 3.28 -0.62 0.04; Co(s) 3.26 -2.91 0.00; Co(s) 1.11 -6.04 0.06; Si(s) 3.22 -5.15 -0.14"}}, "notes": ["Whatever has over nine atoms other than H is in a wider cell than the rest. Each energy is taken against its own cell's clean slab."], "doubts": ["Some of these results are doubtful; see the notes after them."], "notes_on_the_results": {"doubts": ["On a rigid slab the saddle has no imaginary mode, so its lowest one is left out of the rates."]}, "run_times": ["a search for a fragment's poses with the learned potential PET-MAD (150 atoms): 2,303 s on 16 vCPUs (AMD EPYC).", "a search for a step's saddles with the learned potential PET-MAD (150 atoms): 1,657 s on 16 vCPUs (Intel Xeon).", "rev-vdW-DF2 search for a saddle and its ends in our DFT code, with the learned potential PET-MAD choosing the steps, 2 runs (150 atoms): 1,345 to 2,713 s each on 16 vCPUs (Intel Xeon).", "rev-vdW-DF2 relaxation of a slab in our DFT code (120 atoms): 55 s on 16 vCPUs (AMD EPYC).", "rev-vdW-DF2 single point on a slab in our DFT code, with a search for lower electronic states, 3 runs (120 to 150 atoms): 70 to 423 s each on 16 vCPUs (AMD EPYC, Intel Xeon).", "r²SCAN+rVV10 single point on a slab in our DFT code, with a search for lower electronic states, 2 runs (120 to 150 atoms): 239 to 841 s each on 16 vCPUs (AMD EPYC, Intel Xeon).", "optB88-vdW single point on a slab in our DFT code, with a search for lower electronic states, 2 runs (120 to 150 atoms): 33 to 121 s each on 16 vCPUs (AMD EPYC, Intel Xeon).", "RPBE single point on a slab in our DFT code, with a search for lower electronic states, 2 runs (120 to 150 atoms): 43 to 49 s each on 16 vCPUs (AMD EPYC).", "searches for saddles and their ends with a learned potential, and not DFT (150 atoms): 48 s on one shared H100.", "rev-vdW-DF2 force constants of an adsorbate by finite differences in our DFT code, 5 runs (150 atoms): 850 to 2,142 s each on 16 vCPUs (AMD EPYC, Intel Xeon)."]}